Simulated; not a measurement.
{"formula": "Y5Mg13Cu5", "space_group": "Cmcm", "property": "surface energy and work function", "of": {"face": "(0 0 1)", "terminations": ["Mg, with Mg at 0.44 Å and Mg at 1.17 Å beneath it as cut", "Mg, with Mg at 0.73 Å and Mg at 1.39 Å beneath it as cut"]}, "method": {"name": "r²SCAN on a slab", "program": "dft", "known_error": "In our r²SCAN tests, work functions were 0.2 eV too low on average and up to 0.7 (37 faces of 16 crystals), and five elements' mean surface energies within 21% of measurement; compounds' are untested."}, "notes": ["The surface stress is rough: in our test on one face of a metal, it went from 0.8 to 1.9 N/m with the mesh and the thickness.", "The cut breaks 33.3 Mg–Mg (3.06 to 3.40 Å), 10.3 Y–Mg (3.42 to 3.73 Å) and 2.6 Mg–Cu (2.87 Å) bonds per nm², for the two new faces together.", "The slab's two sides differ, so its energy and stress are their means, and any pair of numbers is in the order of the terminations.", "The slab is bare and stoichiometric. A learned potential (PET-OMat) chose its cut and starting positions, from which r²SCAN relaxed it, with its middle held. A reconstruction may have been missed, and no other thickness was tried."], "structure": {"cell": {"a": 4.07, "b": 19.167, "c": 25.705}, "sites": [["Y", "4c", 0, 0.445, 0.25], ["Y", "8f", 0, 0.3252, 0.6436], ["Y", "8f", 0, 0.485, 0.1064], ["Mg", "4a", 0, 0, 0], ["Mg", "4c", 0, 0.1931, 0.25], ["Mg", "4c", 0, 0.8064, 0.25], ["Mg", "8f", 0, 0.0542, 0.1893], ["Mg", "8f", 0, 0.1497, 0.5712], ["Mg", "8f", 0, 0.2326, 0.0456], ["Mg", "8f", 0, 0.3154, 0.1576], ["Mg", "8f", 0, 0.3832, 0.5171], ["Cu", "4c", 0, 0.6005, 0.25], ["Cu", "8f", 0, 0.0927, 0.6706], ["Cu", "8f", 0, 0.0958, 0.0856]], "relaxed_in": "r²SCAN", "starting_structure": "a calculated one from the Materials Project", "slab": {"atoms": 46, "thickness_A": 25.7, "surface_cell": {"a": 4.07, "b": 9.8, "gamma": 78.0}}}, "values": {"mean_surface_energy_J_per_m2": 0.95, "work_function_eV": [3.3, 3.41], "mean_tensile_surface_stress_averaged_over_directions_N_per_m": 0.2, "outer_atoms_move_out_from_slab_middle_A": [{"Mg": -0.23}, {"Mg": -0.15}]}, "ground_state": {"method": "r²SCAN", "program": "dft", "energy_above_hull_meV_per_atom": 0, "magnetic_order": "none"}, "notes_on_the_results": {"notes": ["Another cut of this face gives 0.94 J/m²."]}, "run_times": {"this_property": ["The learned potential PET-OMat, first guess at the structure, which DFT may not use (46 atoms): 8 s on 4 vCPUs (Intel Xeon).", "The learned potential PET-OMat, screening and relaxations of candidate slabs, 4 runs: from 39 s (at most 112 atoms, 1 face) to 3.0 min (at most 164 atoms, 7 faces) on 16 vCPUs, summing to 7.9 min.", "r²SCAN relaxation in a fixed cell, 5 runs (cell with vacuum): from 1.7 min (46 atoms, 36 k-points, 4 steps) to 7.1 min (92 atoms, 18 k-points, 5 steps) on 16 vCPUs (AMD EPYC), summing to 18 min.", "r²SCAN single point, 9 runs: from 86 s (46 atoms, 252 k-points) to 4.5 min (92 atoms, 28 k-points, cell with vacuum) on 16 vCPUs, summing to 24 min.", "Together these used 13 vCPU-hours.", "These runs were for 5 cuts of its faces together."]}}